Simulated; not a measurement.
{"formula": "GaAs", "space_group": "F-43m", "property": "sound speeds, the Debye temperature, and rough estimates of the thermal conductivity", "method": {"name": "Christoffel's equation for sound, starting from the crystal as relaxed in OFR2", "program": "VASP 6.6.1", "run_in": "OFR2", "by_quantity": ["Debye temperature, longitudinal speed of sound, transverse speed of sound: OFR2, from the elastic constants"], "in_general": "The elastic constants, from strained cells in the ground state's own method, give the speeds and the Debye temperature. Cahill's model gives the conductivity of a glass, and Slack's formula a rough one for the crystal, with no scattering calculated and the anharmonicity guessed from Poisson's ratio. In our test on 51 measured crystals, with r²SCAN's elastic constants, Slack's was typically off by a factor of 2.6, either way. The ground state's own program gives the stresses. Our own scripts fit the elastic constants to them, and apply the published formulas."}, "values": {"longitudinal_sound_speed_of_a_polycrystal_in_km/s": 5.01, "shear_sound_speed_of_a_polycrystal_in_km/s": 2.91, "Debye_mean_of_the_sound_speeds_in_km/s": 3.2, "highest_sound_speed_in_any_direction_in_km/s": 5.31, "lowest_sound_speed_in_any_direction_in_km/s": 2.43, "acoustic_impedance_of_a_polycrystal_in_MRayl": 26.7, "Debye_temperature_from_the_elastic_constants_in_K": 338, "least_lattice_thermal_conductivity_at_300_K_by_Cahill's_model_in_W/(m_K)": 0.7, "lattice_thermal_conductivity_at_300_K_by_Slack's_formula_in_W/(m_K)": 24.3}, "structure": {"cell": {"a": 5.647}, "sites": [["Ga", "4a", 0, 0, 0], ["As", "4c", 0.25, 0.25, 0.25]], "relaxed_in": "OFR2", "starting_structure": "a measured one from the Crystallography Open Database"}, "notes_on_the_results": {"notes": ["Sound, from the elastic constants by VASP's OFR2: in a polycrystal 5.01 km/s lengthwise and 2.91 in shear, from a bulk modulus of 73.7 GPa, a shear modulus of 45.1 GPa and a density of 5.34 g/cm³. Its acoustic impedance is 26.7 MRayl.", "The three waves' speeds in km/s are 4.65, 3.28 and 3.28 along a. Over all directions they range from 2.43 to 5.31.", "Debye temperature: 338 K, from a mean speed of 3.20 km/s, which is over the single crystal's directions and weights the slowest waves most.", "Cahill's model gives 0.70 W/(m K) at 300 K for the conductivity that its lattice would have as a glass, which is roughly the least that it could have.", "Slack's formula gives 24 W/(m K) at 300 K, for 2 atoms in the primitive cell and a Grüneisen parameter of 1.48, which is only guessed from Poisson's ratio, 0.25. No scattering of phonons was calculated."]}, "run_times": {"this_calculation": ["The learned potential PET-OMat, finite-difference Hessian to precondition DFT's relaxation, 2 runs (2 atoms): 11 s each on 4 vCPUs (AMD EPYC).", "VASP, OFR2 relaxation in a fixed cell for the elastic constants, 2 runs (2 atoms, 11×11×11 k-mesh, 3 steps): 1.8 to 1.9 min each on 16 vCPUs.", "Together these used 60 vCPU-minutes."]}}